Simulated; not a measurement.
{"formula": "Mg6Ni2Sn", "space_group": "Immm", "property": "orbital make-up of the electronic states", "method": {"name": "r²SCAN, with Löwdin's projections of the states", "program": "our DFT code", "known_error": "In our tests on 61 crystals, our DFT code and VASP agreed within 0.05 eV on a centre and 1 point on a share nine times in ten, but another choice of orbitals often changes a share by 10 to 60% of itself, and typically moves a centre by 0.1 eV, or by 0.3 for an early metal's d and 0.7 for a metal's p."}, "notes": ["Our DFT code projects the states on free atoms' orbitals, made orthogonal by Löwdin's method, and our own script averages over energy, so counts and shares are approximate.", "A shell's centre is the mean energy of the middle 80% of its filled states, over all its element's atoms, and its marks are the means around their 10% and 90% points. Its count includes its share of the bonds, so a formally empty shell has one too.", "Energies are from the Fermi level, and states are counted down to −12 eV, or −17 for Sn 5s and Sn 5p. A shell may have gaps between its marks, so its centre is a mean and needn't be a level. Weight in a distant band can pull a mark far out, and the centre too.", "Densities of states are of both spins, and are converged to about 5%, except beside narrow peaks and in dips. Those at the Fermi level are averaged over about 0.1 eV, so beside a steep edge they take in its tail.", "These states are calculated without spin–orbit coupling, which would split Sn 5p."], "caution": "Some of these results are doubtful; see the notes after them.", "values": {"filled_shells": {"Ni 3d": {"electrons_per_atom": 9.2, "centre_eV": -1.67, "lower_mark_eV": -2.5, "upper_mark_eV": -0.7}, "Sn 5s": {"electrons_per_atom": 1.8, "centre_eV": -7.85, "lower_mark_eV": -9.1, "upper_mark_eV": -3.2}, "Sn 5p": {"electrons_per_atom": 4.2, "centre_eV": -3.01, "lower_mark_eV": -5.2, "upper_mark_eV": -0.7}}, "states_at_the_fermi_level_per_eV_per_atom": 0.41, "mean_states_per_eV_per_atom_in_ranges_from_the_fermi_level": {"−1.5 to 0 eV": 0.82, "−0.3 to 0 eV": 0.49, "0 to 0.3 eV": 0.4, "0 to 1.5 eV": 0.36}, "shares_at_the_fermi_level_percent": {"Ni 3d": 29, "Sn 5p": 12, "Sn 5s": 2, "the rest": 58}, "states_at_the_fermi_level_per_eV_per_atom_of_its_element": {"Ni 3d": 0.53, "Sn 5s": 0.058, "Sn 5p": 0.44}}, "structure": {"cell": {"a": 8.239, "b": 8.912, "c": 9.363}, "sites": [["Mg", "8l", 0, 0.187, 0.167], ["Mg", "8m", 0.2869, 0, 0.2508], ["Mg", "8n", 0.3164, 0.2868, 0], ["Ni", "4e", 0.1674, 0, 0], ["Ni", "4i", 0, 0, 0.3775], ["Sn", "2b", 0, 0.5, 0.5], ["Sn", "2d", 0.5, 0, 0.5]], "relaxed_in": "r²SCAN", "starting_structure": "a calculated one from the Alexandria database"}, "ground_state": {"method": "r²SCAN", "program": "our DFT code", "energy_above_hull_meV_per_atom": 58, "magnetic_order": "none"}, "notes_on_the_results": {"notes": ["Within 1.5 eV of the Fermi level the density of states, per eV and atom and averaged over about 0.1 eV, is highest (2.13) at −1.40 eV. It stays above half of that from −2.43 to −1.23 eV, which reaches beyond those 1.5 eV. Within 1.5 eV of the Fermi level it is lowest (0.29) at +0.75 eV.", "The rest of the states lies in shells that aren't named, such as most elements' outer s, or in no orbital, as between the atoms. At the Fermi level it is so large that the named shells are a poor description. Most metals' empty p shells aren't projected on, so their neighbours' counts and shares take in part of that weight."]}, "run_times": {"this_property": ["Our DFT code, r²SCAN single point with density of states (18 atoms, 6×6×6 k-mesh, 11×11×11 k-mesh for the density of states): 95 s on 16 vCPUs (Intel Xeon)."]}}